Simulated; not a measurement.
{"title": "On LaF₃(0001), one La atom takes 3 hfac in exchange for the surface's halide", "sort": "ligand exchange", "process": "A model of a step in thermal atomic layer etching. Materials and reagents are varied systematically, so this pair needn't be a known or workable etch.", "surface": "LaF₃(0001). The reacting atom is one of the top La atoms, chosen for its low coordination. It starts with 9 F as neighbours, of which no F is terminal.", "notation": "Each energy is that of its equation's right side less the left, so it's negative where energy is released. What isn't in square brackets is a gas. hfac is hexafluoroacetylacetonate.", "series": [{"series": "On fluorides and fluorinated surfaces, a metal atom takes 3 hfac in exchange for the surface's halide", "what_changes": "the surface", "here": "LaF₃(0001)"}, {"series": "On LaF₃(0001), one La atom takes 3 of an anionic ligand in exchange for the surface's halide", "what_changes": "the ligand", "here": "hfac"}, {"series": "On LaF₃(0001), one La atom takes one hfac after another", "what_changes": "their number", "here": 3}, {"series": "On fluorides and fluorinated surfaces, a metal atom takes as many hfac as its valence", "what_changes": "the surface", "here": "LaF₃(0001)"}], "method": {"slab": "The slab was cut from the crystal, at r²SCAN+rVV10's lattice, as a stoichiometric and nonpolar one whose ending the learned potential PET-MAD chose. Both its sides were relaxed in r²SCAN+rVV10 before its lowest atoms were held. For this record DFT relaxed all but the 24 held atoms of the slab's 108 (La₂₇F₈₁), in a periodic cell of 12.39 by 12.39 Å at 60° (1.33 nm²) that is 30 Å high.", "dft": "Plane-wave PAW DFT in our DFT code, with a cutoff of 570 eV (around which the plane waves fade out), the Γ point alone, Gaussian smearing of 0.02 eV and a dipole correction. Each gas is one molecule in a box, at the same cutoff. Structures were converged on r²SCAN+rVV10's own forces, to 0.03 eV/Å unless a doubt says otherwise, by our optimiser, in which a learned potential only chooses the next point. Each energy is then a single point with a search for lower electronic states, magnetic ones included. The values in HSE06-D3(BJ), rev-vdW-DF2, RPBE and ωB97M-V are such single points on r²SCAN+rVV10's structures, and not those methods' own minima or saddles. RPBE has no dispersion term, so can put a state that dispersion binds, as it does a large adsorbed molecule, far too high.", "search": "Each changed surface was searched with the potential PET-MAD-S 1.6, learned from r²SCAN without spin, with D3(BJ) added, in 432 to 528 relaxations from random starts, short hot dynamics, ligands placed anew and hops of anions. Only forms in which every ligand is whole and bonded to the reacting atom, and no other metal atom has moved by over 1.6 Å, were counted. Those counts include a deeper search, from new starts and with more moves of anions, for the surface with 2 hfac on its La atom and 2 F fewer, the surface with 3 hfac on its La atom and 3 F fewer and the surface without its La atom and 3 F. The vacancy was also searched without the limit on moves, which gained 0.1 eV at most. Molecules' shapes and spins were searched with the learned potential OrbMol-v2. DFT relaxed the lowest one or few of each, and its own lowest is given. A lower form may exist.", "crystal": "The bulk crystal is LaF₃ in the space group P-3c1, relaxed in r²SCAN+rVV10, with a 4×4×3 mesh of k-points."}, "known_errors": ["This sort missed our check against the temperatures at which chlorosilanes and TiCl₄ begin to etch fluoride powders, which tests only an order. Over 17 cases, the energy of an atom's whole removal from one flat face in r²SCAN+rVV10 put 28 of 38 like pairs (74%) in the measured order, where the mark was 75% and chance gives 50%. Those cases rest on seven slabs, and no other ligand or sort of surface was tested.", "A search with twice the effort and another seed led DFT to a form of one of the changed surfaces over 0.1 eV lower in 11 of 46 repeated cases (by up to 1.33 eV). Those repeats were made without any deeper search. On halides, slabs with 1.5 to 2.1 times the atoms changed 12 cases' energies by 0.076 eV on average (2.1% of their mean size), and by at most 0.22. VASP, on the same structures and where it found the same total moments, changed 26 cases' energies by 0.035 eV on average (1.3% of their mean size), and by at most 0.18. A finer k-mesh changed 24 cases' energies by 0.007 eV on average (0.2% of their mean size), and by at most 0.08.", "With two or more ligands on the atom, one search alone can miss a far lower form. ", "Molecules and crystals passed our check of the changes between like cases, against measured or tabulated enthalpies, which include the vibrations that these energies lack. r²SCAN+rVV10's mean errors, with their shares of the enthalpies' mean size, were 0.17 eV (5%) for 19 sublimations of halides, 0.10 eV (9%) for 13 gaseous dimers and adducts, 0.31 eV (33%) for 9 gas reactions that each exchange two to four F for Cl (half of it from InF₃ alone) and 0.33 eV (35%) for 4 reactions that form gaseous acetylacetonates. In the first two groups its values mostly lie above the enthalpies. On r²SCAN+rVV10's structures the four shares were 4, 8, 50 and 52% in HSE06-D3(BJ); 11, 10, 39 and 46% in rev-vdW-DF2; 43, 42, 41 and 53% in RPBE; 4, 5, 35 and 24% in ωB97M-V.", "Energies are electronic ones, extrapolated to no smearing, with no zero-point, thermal or entropy terms and no spin–orbit coupling. They hold for this slab and coverage, and the slab's size wasn't varied for this case.", "These are differences between minima. No barrier was calculated, nor any decomposition of the ligands, and each gas is the one written molecule, though some would condense or form larger ones."], "doubts": ["Some of these results are doubtful; see the notes after them."], "values": [{"quantity": "energy to take up the last ligand from its acid", "definition": "[the surface with 2 hfac on its La atom and 2 F fewer] + Hhfac → [the surface with 3 hfac on its La atom and 3 F fewer] + HF", "eV": {"r²SCAN+rVV10": 0.4, "HSE06-D3(BJ)": 0.72, "rev-vdW-DF2": 0.69, "RPBE": 2.38, "ωB97M-V": 0.35}, "agreement": "The 4 methods with dispersion agree on the sign, and span 0.37 eV, or 92% of r²SCAN+rVV10's value. RPBE, without dispersion, has the same sign as r²SCAN+rVV10."}, {"quantity": "energy for the atom to leave with its ligands", "definition": "[the surface with 3 hfac on its La atom and 3 F fewer] → [the surface without its La atom and 3 F] + La(hfac)₃", "eV": {"r²SCAN+rVV10": 5.39, "HSE06-D3(BJ)": 4.22, "rev-vdW-DF2": 3.82, "RPBE": -2.15, "ωB97M-V": 5.58}, "agreement": "The 4 methods with dispersion agree on the sign, and span 1.76 eV, or 33% of r²SCAN+rVV10's value. RPBE, without dispersion, has the opposite sign to r²SCAN+rVV10."}, {"quantity": "energy for the atom to leave as its plain halide", "definition": "[the starting surface] → [the surface without its La atom and 3 F] + LaF₃", "eV": {"r²SCAN+rVV10": 6.3, "HSE06-D3(BJ)": 5.88, "rev-vdW-DF2": 5.32, "RPBE": 3.04, "ωB97M-V": 6.5}, "agreement": "The 4 methods with dispersion agree on the sign, and span 1.18 eV, or 19% of r²SCAN+rVV10's value. RPBE, without dispersion, has the same sign as r²SCAN+rVV10."}, {"quantity": "energy of the whole removal from this site", "definition": "[the starting surface] + 3 Hhfac → [the surface without its La atom and 3 F] + La(hfac)₃ + 3 HF", "eV": {"r²SCAN+rVV10": 5.12, "HSE06-D3(BJ)": 4.55, "rev-vdW-DF2": 4.36, "RPBE": 2.54, "ωB97M-V": 5.05}, "agreement": "The 4 methods with dispersion agree on the sign, and span 0.76 eV, or 15% of r²SCAN+rVV10's value. RPBE, without dispersion, has the same sign as r²SCAN+rVV10."}, {"quantity": "energy of the whole removal from the bulk crystal", "definition": "[one La atom's share of the bulk crystal] + 3 Hhfac → La(hfac)₃ + 3 HF", "eV": {"r²SCAN+rVV10": 3.39, "HSE06-D3(BJ)": 3.08, "rev-vdW-DF2": 2.97, "RPBE": 1.87, "ωB97M-V": 3.28}, "agreement": "The 4 methods with dispersion agree on the sign, and span 0.42 eV, or 12% of r²SCAN+rVV10's value. RPBE, without dispersion, has the same sign as r²SCAN+rVV10."}], "notes": ["In the search for the surface with 2 hfac on its La atom and 2 F fewer, the learned potential met a form 0.21 eV below its own lowest, in which a ligand was no longer bonded to the reacting atom, and which DFT didn't calculate. That form was passed over, so the state may be metastable.", "In the search for the surface with 3 hfac on its La atom and 3 F fewer, the learned potential met a form 0.94 eV below its own lowest, in which a ligand was no longer bonded to the reacting atom, and which DFT didn't calculate. That form was passed over, so the state may be metastable."], "states": {"about": "All of these are r²SCAN+rVV10's, unless a key names another method. An atom's number is its place in the cell, and a bonded neighbour is any atom within about 1.3 times the sum of the covalent radii. A slab's gap and edges are those of the whole thin slab at its k-points, surface states and underside included, so they aren't the material's own. Where a molecule has no bound empty level, its LUMO is a state of its box. The dipole is the whole cell's, and is positive where its positive end is on top. Numbers differ from state to state. Positions are those of the reacting atom, its ligands and their bonded neighbours, or of the atoms around a vacancy, with the vacuum along +z.", "each": [{"state": "the starting surface", "formula": "La₂₇F₈₁", "bonded_neighbours_Å": {"La27": "9 F at 2.37 to 2.97"}, "bonds_that_tie_it_to_the_surface_Å": {"La27": [2.37, 2.41, 2.42, 2.43, 2.48, 2.49, 2.51, 2.59, 2.97]}, "bader_charges_e": {"La27": 2.39}, "gap_eV": {"r²SCAN+rVV10": 6.93, "HSE06-D3(BJ)": 9.03}, "band_edges_from_the_vacuum_eV": {"r²SCAN+rVV10": {"highest_filled": -8.97, "lowest_empty": -2.04}, "HSE06-D3(BJ)": {"highest_filled": -10.04, "lowest_empty": -1.01}}, "dipole_e_Å": 0.01, "positions_Å": "La27 4.07 2.27 14.47; F65 6.55 1.16 13.26; F75 4.26 2.13 12.07; F83 3.93 4.47 13.26; F84 1.91 1.52 13.26; F85 4.13 0.00 13.67; F86 2.06 3.58 15.10; F87 6.19 3.58 14.66; F98 5.65 0.96 15.67; F99 2.54 0.83 15.67"}, {"state": "the surface with 2 hfac on its La atom and 2 F fewer", "formula": "La₂₇C₁₀H₂O₄F₉₁", "other_starts_relaxed_by_dft_lie_higher_by_eV": [0.01, 0.04, 0.11], "bonded_neighbours_Å": {"La27": "9 F at 2.39 to 2.93, O119 2.73, O133 2.77, O121 2.94"}, "bonds_that_tie_it_to_the_surface_Å": {"La27": [2.39, 2.4, 2.44, 2.46, 2.5, 2.58, 2.8, 2.93]}, "ligands'_bonds_to_metal_atoms_Å": ["hfac: O107–La14 2.50, F110–La3 2.87, F118–La27 2.84, O119–La14 2.73, O119–La27 2.73", "hfac: O121–La19 2.96, O121–La22 2.87, O121–La27 2.94, F130–La7 2.82, O133–La7 2.74, O133–La27 2.77"], "rise_from_its_starting_place_Å": 0.01, "bader_charges_e": {"La27": 2.39, "O107": -1.2, "O119": -1.23, "O121": -1.23, "O133": -1.25, "sum over the ligands": -1.65}, "gap_eV": {"r²SCAN+rVV10": 3.25, "HSE06-D3(BJ)": 4.1}, "dipole_e_Å": 0.2}, {"state": "the surface with 3 hfac on its La atom and 3 F fewer", "formula": "La₂₇C₁₅H₃O₆F₉₆", "other_starts_relaxed_by_dft_lie_higher_by_eV": [0.0, 0.06, 0.06], "bonded_neighbours_Å": {"La27": "F85 2.41, F86 2.42, F84 2.44, F82 2.47, F96 2.55, F74 2.71, O146 2.54, O132 2.80, O118 2.84, O120 3.05, O106 3.06"}, "bonds_that_tie_it_to_the_surface_Å": {"La27": [2.41, 2.42, 2.44, 2.47, 2.55, 2.71]}, "ligands'_bonds_to_metal_atoms_Å": ["hfac: O106–La14 2.67, O106–La15 2.82, O106–La27 3.06, F110–La14 2.78, O118–La5 3.04, O118–La27 2.84", "hfac: O120–La7 2.67, O120–La19 2.82, O120–La27 3.05, F123–La7 2.78, O132–La22 3.01, O132–La27 2.80", "hfac: O134–La7 2.70, O134–La14 2.72, F138–La16 2.88, O146–La27 2.54"], "rise_from_its_starting_place_Å": 0.34, "bader_charges_e": {"La27": 2.42, "O106": -1.24, "O118": -1.2, "O120": -1.24, "O132": -1.21, "O134": -1.26, "O146": -1.21, "sum over the ligands": -2.49}, "gap_eV": {"r²SCAN+rVV10": 3.08, "HSE06-D3(BJ)": 3.92}, "band_edges_from_the_vacuum_eV": {"r²SCAN+rVV10": {"highest_filled": -7.1, "lowest_empty": -4.03}, "HSE06-D3(BJ)": {"highest_filled": -7.58, "lowest_empty": -3.66}}, "dipole_e_Å": -0.03, "positions_Å": "La5 2.09 5.95 14.46; La7 6.14 -1.12 14.45; La14 2.11 -1.11 14.44; La15 -0.16 2.32 14.42; La16 4.13 -4.90 14.46; La19 8.39 2.32 14.42; La22 6.19 5.96 14.47; La27 4.13 2.65 14.82; F74 4.16 1.95 12.20; F82 4.07 4.46 13.13; F84 4.12 0.27 14.28; F85 1.97 3.49 14.17; F86 6.27 3.51 14.07; F96 4.14 5.11 15.47; O106 1.81 1.04 15.99; C107 1.21 1.13 17.11; C108 0.67 -0.19 17.70; F109 0.94 -0.31 19.00; F110 1.25 -1.26 17.08; F111 -0.65 -0.31 17.55; C112 0.92 2.27 17.82; C113 1.41 3.55 17.45; C114 0.84 4.76 18.23; F115 -0.46 4.64 18.51; F116 1.02 5.89 17.53; F117 1.50 4.89 19.39; O118 2.27 3.81 16.61; H119 0.28 2.19 18.69; O120 6.44 1.03 16.00; C121 7.04 1.11 17.11; C122 7.58 -0.20 17.71; F123 7.00 -1.27 17.09; F124 8.90 -0.32 17.57; F125 7.30 -0.31 19.01; C126 7.33 2.26 17.82; C127 6.86 3.54 17.43; C128 7.39 4.76 18.21; F129 8.69 4.66 18.50; F130 6.72 4.88 19.36; F131 7.20 5.89 17.51; O132 6.03 3.78 16.54; H133 7.96 2.19 18.70; O134 4.14 -1.44 16.23; C135 4.13 -1.50 17.49; C136 4.12 -2.92 18.11; F137 3.02 -3.12 18.85; F138 4.14 -3.87 17.15; F139 5.19 -3.12 18.89; C140 4.12 -0.47 18.43; C141 4.13 0.92 18.16; C142 4.13 1.81 19.43; F143 4.13 3.10 19.11; F144 5.21 1.56 20.19; F145 3.04 1.57 20.19; O146 4.13 1.50 17.08; H147 4.12 -0.77 19.47"}, {"state": "Hhfac", "formula": "C₅H₂O₂F₆", "bonded_neighbours_Å": {"H1": "O14 1.01"}, "bader_charges_e": {"H1": 0.65, "O14": -1.16}}, {"state": "HF", "formula": "HF", "bonded_neighbours_Å": {"H1": "F2 0.92"}, "bader_charges_e": {"H1": 0.72, "F2": -0.72}}, {"state": "the surface without its La atom and 3 F", "formula": "La₂₆F₇₈", "other_starts_relaxed_by_dft_lie_higher_by_eV": [0.05, 0.15], "bonded_neighbours_Å": {"F82": "La15 2.37, La26 2.47, La14 2.67", "F73": "La25 2.37, La26 2.58, La24 2.66", "F81": "La5 2.45, La24 2.46, La22 2.61", "F94": "La7 2.43, La19 2.55, La25 2.61", "F84": "La19 2.33, La22 2.37", "F83": "La7 2.31, La14 2.42", "F95": "La14 2.32, La15 2.37", "La15": "8 F at 2.37 to 2.96"}, "gap_eV": {"r²SCAN+rVV10": 6.39, "HSE06-D3(BJ)": 8.53}, "dipole_e_Å": 0.2, "positions_Å": "La15 0.14 2.26 14.46; F73 4.30 2.24 11.92; F81 4.04 4.77 13.41; F82 2.01 1.29 13.35; F83 4.10 -0.75 15.29; F84 -5.83 3.83 15.07; F94 6.53 1.07 13.49; F95 1.17 0.60 15.81"}, {"state": "La(hfac)₃", "formula": "LaC₁₅H₃O₆F₁₈", "bonded_neighbours_Å": {"La1": "O42 2.41, O14 2.41, O2 2.41, O16 2.41, O28 2.41, O30 2.41"}, "bader_charges_e": {"La1": 2.32, "O2": -1.23, "O14": -1.23, "O16": -1.23, "O28": -1.23, "O30": -1.23, "O42": -1.23}, "homo_lumo_gap_eV": {"r²SCAN+rVV10": 3.34, "HSE06-D3(BJ)": 4.2}, "positions_Å": "La1 10.65 10.73 11.61; O2 9.19 10.95 9.70; C3 9.17 10.57 8.50; C4 7.93 11.02 7.72; F5 7.93 10.61 6.45; F6 7.85 12.36 7.72; F7 6.82 10.54 8.31; C8 10.14 9.80 7.85; C9 11.28 9.36 8.51; C10 12.31 8.52 7.74; F11 13.50 9.15 7.75; F12 11.96 8.30 6.47; F13 12.47 7.33 8.34; O14 11.59 9.57 9.71; H15 10.00 9.55 6.81; O16 10.01 8.72 12.76; C17 9.20 8.39 13.66; C18 9.22 6.89 14.01; F19 8.36 6.56 14.97; F20 8.92 6.17 12.92; F21 10.45 6.53 14.41; C22 8.31 9.22 14.35; C23 8.25 10.59 14.07; C24 7.26 11.46 14.86; F25 7.93 12.42 15.52; F26 6.55 10.77 15.75; F27 6.41 12.06 14.02; O28 8.93 11.22 13.22; H29 7.67 8.81 15.11; O30 11.44 13.01 11.47; C31 12.43 13.67 11.86; C32 12.40 15.15 11.45; F33 13.46 15.83 11.89; F34 11.30 15.74 11.95; F35 12.36 15.25 10.12; C36 13.52 13.20 12.60; C37 13.59 11.86 12.99; C38 14.81 11.39 13.81; F39 15.68 12.37 14.05; F40 15.45 10.41 13.16; F41 14.40 10.90 14.99; O42 12.76 10.95 12.75; H43 14.31 13.87 12.87"}, {"state": "LaF₃", "formula": "LaF₃", "bonded_neighbours_Å": {"La1": "F2 2.10, F3 2.10, F4 2.10"}, "bader_charges_e": {"La1": 2.24, "F4": -0.75}}]}, "notes_on_the_results": {"doubts": ["In the surface with 3 hfac on its La atom and 3 F fewer the ligands come within 2.8 Å of their periodic images, so its energy is that of a crowded layer."]}, "run_times": ["r²SCAN+rVV10 relaxation in our DFT code, with the learned potential PET-MAD choosing the steps, 15 runs (104 to 147 atoms): 36 to 310 s each on 16 vCPUs (AMD EPYC, Intel Xeon).", "r²SCAN+rVV10 single point in our DFT code, with a search for lower electronic states, 15 runs (104 to 147 atoms): 54 to 181 s each on 16 vCPUs (AMD EPYC, Intel Xeon).", "search for low forms with the learned potential PET-MAD and D3(BJ), 9 runs (104 to 147 atoms): 1,548 to 4,769 s each on 16 vCPUs (AMD EPYC, Intel Xeon).", "search for low forms with the learned potential PET-MAD and D3(BJ) (108 atoms): 1,878 s on 32 vCPUs (AMD EPYC).", "rev-vdW-DF2 single point in our DFT code, with a search for lower electronic states, 5 runs (104 to 147 atoms): 42 to 108 s each on 16 vCPUs (AMD EPYC, Intel Xeon).", "RPBE single point in our DFT code, with a search for lower electronic states, 5 runs (104 to 147 atoms): 34 to 110 s each on 16 vCPUs (AMD EPYC).", "HSE06-D3(BJ) single point in our DFT code, with a search for lower electronic states, 2 runs (104 to 108 atoms): 15 to 16 s each on one H100.", "ωB97M-V single point in our DFT code, with a search for lower electronic states, 5 runs (104 to 147 atoms): 33 to 57 s each on one H200.", "HSE06-D3(BJ) single point in our DFT code, with a search for lower electronic states, 3 runs (104 to 147 atoms): 16 to 23 s each on one H200.", "search for a molecule's low forms with the learned potential OrbMol-v2, 4 runs (2 to 43 atoms): 16 to 419 s each on 8 vCPUs (AMD EPYC).", "r²SCAN+rVV10 relaxation of a molecule in our DFT code, with the learned potential OrbMol-v2 choosing the steps, 4 runs (2 to 43 atoms): 12 to 311 s each on 16 vCPUs (AMD EPYC).", "r²SCAN+rVV10 single point of a molecule in our DFT code, with a search for lower electronic states, 2 runs (15 to 43 atoms): 29 to 159 s each on 16 vCPUs (AMD EPYC).", "rev-vdW-DF2 single point of a molecule in our DFT code, with a search for lower electronic states, 2 runs (15 to 43 atoms): 20 to 129 s each on 16 vCPUs (AMD EPYC).", "RPBE single point of a molecule in our DFT code, with a search for lower electronic states, 2 runs (15 to 43 atoms): 13 to 40 s each on 16 vCPUs (AMD EPYC).", "HSE06-D3(BJ) single point of a molecule in our DFT code, with a search for lower electronic states, 2 runs (15 to 43 atoms): 19 to 26 s each on one H200.", "ωB97M-V single point of a molecule in our DFT code, with a search for lower electronic states, 2 runs (15 to 43 atoms): 22 to 51 s each on one H200.", "r²SCAN+rVV10 single point of a molecule in our DFT code, with a search for lower electronic states, 2 runs (2 to 4 atoms): 30 to 32 s each on 8 vCPUs (AMD EPYC).", "rev-vdW-DF2 single point of a molecule in our DFT code, with a search for lower electronic states, 2 runs (2 to 4 atoms): 18 to 22 s each on 8 vCPUs (AMD EPYC).", "RPBE single point of a molecule in our DFT code, with a search for lower electronic states, 2 runs (2 to 4 atoms): 9 to 13 s each on 8 vCPUs (AMD EPYC).", "HSE06-D3(BJ) single point of a molecule in our DFT code, with a search for lower electronic states, 2 runs (2 to 4 atoms): 19 to 27 s each on 8 vCPUs (AMD EPYC).", "ωB97M-V single point of a molecule in our DFT code, with a search for lower electronic states, 2 runs (2 to 4 atoms): 66 to 84 s each on 8 vCPUs (AMD EPYC).", "r²SCAN+rVV10 single point of the bulk crystal in our DFT code, with a search for lower electronic states (24 atoms): 11 s on 16 vCPUs (AMD EPYC).", "rev-vdW-DF2 single point of the bulk crystal in our DFT code, with a search for lower electronic states (24 atoms): 9 s on 16 vCPUs (AMD EPYC).", "RPBE single point of the bulk crystal in our DFT code, with a search for lower electronic states (24 atoms): 9 s on 16 vCPUs (AMD EPYC).", "HSE06-D3(BJ) single point of the bulk crystal in our DFT code, with a search for lower electronic states (24 atoms): 364 s on 16 vCPUs (AMD EPYC).", "ωB97M-V single point of the bulk crystal in our DFT code, with a search for lower electronic states (24 atoms): 36 s on one H200."]}